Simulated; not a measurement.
{"formula": "CsCaYBr6", "space_group": "P-31c", "property": "orbital make-up of the electronic states", "method": {"name": "r²SCAN+rVV10, with Löwdin's projections of the states", "program": "our DFT code", "known_error": "In our tests on 61 crystals, our DFT code and VASP agreed within 0.05 eV on a centre and 1 point on a share nine times in ten, but another choice of orbitals often changes a share by 10 to 60% of itself, and typically moves a centre by 0.1 eV, or by 0.3 for an early metal's d and 0.7 for a metal's p."}, "notes": ["Our DFT code projects the states on free atoms' orbitals, made orthogonal by Löwdin's method, and our own script averages over energy, so counts and shares are approximate.", "A shell's centre is the mean energy of the middle 80% of its filled states, over all its element's atoms, and its marks are the means around their 10% and 90% points. Its count includes its share of the bonds, so a formally empty shell has one too.", "Energies are from the valence-band top, and states are counted down to −17 eV. A shell may have gaps between its marks, so its centre is a mean and needn't be a level. Weight in a distant band can pull a mark far out, and the centre too.", "The shares of the highest filled and the lowest empty state are means over any states that are degenerate with them. Those within 0.3 eV can differ, since a flatter band nearby can outweigh that state.", "The rest of the states lies in shells that aren't named, such as most elements' outer s, or in no orbital, as between the atoms. Most metals' empty p shells aren't projected on, so their neighbours' counts and shares take in part of that weight.", "The empty d shell of Ca is projected on for the shares, and not for the counts.", "The empty d shell of Cs isn't projected on, so the other atoms' shares take in part of that weight.", "The d shells of Ca and Y are wide enough to take in part of the neighbours' states, so their weight in the filled states can be too high.", "These states are calculated without spin–orbit coupling, which would split Br 4p and Cs 5p.", "The remaining notes are on the crystal's structure and ground state.", "The gap of a halide in r²SCAN+rVV10 is typically 25 to 35% too narrow, by our tests."], "values": {"filled_shells": {"Cs 5p": {"electrons_per_atom": 6.0, "centre_eV": -6.07, "lower_mark_eV": -6.1, "upper_mark_eV": -6.0}, "Y 4d": {"electrons_per_atom": 1.7, "centre_eV": null, "lower_mark_eV": null, "upper_mark_eV": -0.8}, "Br 4p": {"electrons_per_atom": 5.6, "centre_eV": -0.85, "lower_mark_eV": -1.8, "upper_mark_eV": -0.1}}, "shares_within_0.3_eV_of_the_valence_band_top_percent": {"Br 4p": 97, "Ca 3d": 1, "Y 4d": 1, "the rest": 1}, "shares_within_0.3_eV_of_the_conduction_band_bottom_percent": {"Y 4d": 79, "Br 4p": 10, "Ca 3d": 4, "the rest": 7}, "shares_of_the_highest_filled_state_percent": {"Br 4p": 98, "Ca 3d": 1, "the rest": 1}, "shares_of_the_lowest_empty_state_percent": {"Y 4d": 76, "Br 4p": 9, "Ca 3d": 7, "the rest": 8}}, "structure": {"cell": {"a": 7.403, "c": 15.295}, "sites": [["Cs", "2b", 0, 0, 0], ["Ca", "2c", "1/3", "2/3", 0.25], ["Y", "2d", "2/3", "1/3", 0.25], ["Br", "12i", 0.0085, 0.3843, 0.6424]], "relaxed_in": "r²SCAN+rVV10", "starting_structure": "a calculated one from the Alexandria database"}, "ground_state": {"method": "r²SCAN+rVV10", "program": "our DFT code", "energy_above_hull_meV_per_atom": 29, "magnetic_order": "none"}, "notes_on_the_results": {"notes": ["Part of Y 4d lies far down, among the s bands, which pull its lower mark down to −12.4 eV, and can pull its centre too, which comes out at −2.40 eV, so neither is given as a value.", "The highest energy at which Cs 5p holds most of the states is −6.03 eV, and the next band begins 3.85 eV above that."]}, "run_times": {"this_property": ["Our DFT code, r²SCAN+rVV10 single point with density of states, 2 runs (18 atoms, 48 k-points, 324-point k-mesh for the density of states): 39 to 44 s each on 16 vCPUs (Intel Xeon).", "Of these, the runs added for the analysis of the shells (methods run: r²SCAN+rVV10) used 10 vCPU-minutes.", "Of these, the runs added for the analysis of the band edges (methods run: r²SCAN+rVV10) used 12 vCPU-minutes.", "A calculation may also rest on runs that weren't added for it."]}}